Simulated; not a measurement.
{"material": "amorphous Ge₂₇Se₄₄.₅Te₂₈.₅", "family": "chalcogenide glasses", "design": {"Ge": 27, "As": 0, "Sb": 0, "Si": 0, "Ga": 0, "chalcogens": {"Se": 61, "Te": 39}}, "nominal_atomic_percent": {"Ge": 27, "Se": 44.53, "Te": 28.47}, "method": "A learned potential (a NEP fitted to r²SCAN-D3) cooled 16 melts of about 400 atoms from 1400 K at 0.5 K/ps in LAMMPS. The melts were cooled under 0.1 GPa, which was then released. The densities and neighbours are the potential's, at 300 K, over the 16 that stayed amorphous. The mean coordination counts an atom's neighbours, which lie within 1.18 times the sum of the covalent radii. The neighbours are counted in the same way. The rest are means over small cells, which the potential quenched faster. r²SCAN-D3 in the DFT code relaxed the atoms without spin, in a cell whose volume the potential had set, and HSE06 was run on the result. A gap lies between a cell's highest filled and lowest empty levels at Γ. The gap without tail states leaves about four orbitals per hundred atoms out of each band. The formation energy is from the elements' crystals, with no correction. The quench is many orders of magnitude faster than any real melt's, and the glass has no hydrogen or pores, so a deposited film may be denser or lighter. This composition may crystallise or unmix when it is really melted. In tests r²SCAN-D3 lowered the potential's resting cells by 20 to 75 meV/atom, so the potential's structures are approximate.", "check_against_measurements": {"summary": "This method's density was compared with 44 bulk chalcogenide glasses. It was 5% low on average and 12% low at worst, and a change between any two was off by 4.4% (root mean square). Between like glasses of one series it did no better than keeping the volume of an atom constant. The error follows the composition, for a reason that is unchecked. Ge–As–Se glasses with at most 25% Ge and at least 60% Se were 6 to 10% too light and GeS₂ 12%, while selenides with 33 to 40% Ge were within 2%, glasses with Ga within about 3%, and tellurides 0 to 5% too light. The number density is the same quantity over the known mean mass, so it has the same errors. No deposited film was compared, and nor was any gap, formation energy or coordination number.", "properties": {"density": {"bar": "met", "least_change_taken_as_resolved": "13%"}, "number density": {"bar": "met", "least_change_taken_as_resolved": "13%"}}}, "density_g_per_cm3": {"mean": 4.492, "standard_error": 0.014}, "atoms_per_nm3": {"mean": 29.692, "standard_error": 0.093}, "mean_coordination": {"mean": 2.576, "standard_error": 0.004}, "formation_energy_ev_per_atom": {"mean": -0.087, "standard_error": 0.002}, "r2scan_gap_ev": {"mean": 0.672, "standard_error": 0.149}, "r2scan_gap_without_tail_states_ev": {"mean": 1.324, "standard_error": 0.06}, "hse06_gap_ev": {"mean": 1.02, "standard_error": 0.203}, "hse06_gap_without_tail_states_ev": {"mean": 1.783, "standard_error": 0.068}, "each_glass_density_g_per_cm3": [4.55, 4.538, 4.509, 4.483, 4.475, 4.497, 4.429, 4.464, 4.515, 4.447, 4.35, 4.598, 4.494, 4.541, 4.503, 4.48], "neighbours": {"Ge": {"Ge": {"number": 0.057, "distance_angstrom": 2.527}, "Se": {"number": 3.02, "distance_angstrom": 2.398}, "Te": {"number": 0.891, "distance_angstrom": 2.636}}, "Se": {"Ge": {"number": 1.831, "distance_angstrom": 2.398}, "Se": {"number": 0.016, "distance_angstrom": 2.389}, "Te": {"number": 0.181, "distance_angstrom": 2.583}}, "Te": {"Ge": {"number": 0.845, "distance_angstrom": 2.636}, "Se": {"number": 0.283, "distance_angstrom": 2.583}, "Te": {"number": 0.985, "distance_angstrom": 2.805}}}, "small_cells": {"asked": 6, "relaxed": 6, "with_hse06": 6, "whose_relaxation_ended_early": 0, "with_crystalline_order": 0}, "run_times": ["a learned potential's quench at 0.5 K/ps in LAMMPS, 4 melts to a run, 4 runs (400 atoms): 4,336 to 6,360 s each on 4 vCPUs (AMD EPYC).", "a learned potential's quench of 6 small cells in LAMMPS (81 atoms): 236 s on 4 vCPUs (AMD EPYC).", "r²SCAN-D3 relaxation, 6 runs (80 to 81 atoms): 302 to 842 s each on 16 vCPUs (AMD EPYC, Intel Xeon).", "r²SCAN-D3 single point, 6 runs (80 to 81 atoms): 10 to 39 s each on 16 vCPUs (AMD EPYC, Intel Xeon).", "HSE06 single point, 6 runs (80 to 81 atoms): 30 to 86 s each on 16 vCPUs (AMD EPYC, Intel Xeon)."]}